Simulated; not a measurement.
{"formula": "Bi2MoO6", "space_group": "P2_1/c", "property": "the electronic and static permittivities, Born charges and optical vibrations at Γ", "method": {"name": "the dielectric response, starting from the crystal as relaxed in PBE", "program": "our DFT code", "run_in": "PBE", "as_run": ["Our DFT code calculated the response to a field and the vibrations at Γ by perturbation theory in PBE, for the relaxed crystal."], "by_quantity": ["birefringence: PBE, of the electrons alone, at long wavelengths; in size", "refractive index: PBE, of the electrons alone, at long wavelengths"], "in_general": "Perturbation theory gives the electronic permittivity and, except in most magnets, the Born charges. Where it can't take the ground state's functional, another stands in. Harmonic vibrations give the ions' part. Against measurements, r²SCAN's electronic permittivity was typically 5% off (HSE06's 2%), at worst 31% high or 66% low, and the top frequency 3%. Across 120 crystals, r²SCAN's static permittivity was typically 4% off below 20, and 21% above. Our DFT code gives the electrons' response and force constants. A repeat uses VASP. Our own scripts take slopes where runs give only forces or Berry phases, impose symmetry and sum rules, find the modes, and apply Gonze and Lee's formulas."}, "notes": ["Our DFT code calculated the response to a field and the vibrations at Γ by perturbation theory in PBE, for the relaxed crystal."], "caution": "Some of these results are doubtful; see the notes after them.", "values": {"electronic_permittivity": 5.38, "static_permittivity": 36.2, "refractive_index": 2.319, "birefringence": 0.03, "lowest_optical_vibration_at_Γ_in_cm⁻¹": 17, "highest_vibration_at_Γ_without_the_longitudinal_shift_in_cm⁻¹": 894, "highest_vibration_at_Γ_with_the_longitudinal_shift_in_cm⁻¹": 897}, "structure": {"cell": {"a": 17.524, "b": 22.873, "c": 5.668, "beta": 90.55}, "sites": [["Bi", "4e", 0.0713, 0.1936, 0.0247], ["Bi", "4e", 0.0917, 0.6915, 0.0709], ["Bi", "4e", 0.0902, 0.5704, 0.4964], ["Bi", "4e", 0.2404, 0.5701, 0.9996], ["Bi", "4e", 0.2412, 0.1959, 0.4977], ["Bi", "4e", 0.244, 0.6883, 0.5667], ["Bi", "4e", 0.4067, 0.695, 0.9826], ["Bi", "4e", 0.4098, 0.0649, 0.4933], ["Mo", "4e", 0.0833, 0.0683, 0.4998], ["Mo", "4e", 0.266, 0.0608, 0.0041], ["Mo", "4e", 0.4153, 0.1835, 0.0094], ["Mo", "4e", 0.4176, 0.5566, 0.5079], ["O", "4e", 0.0132, 0.093, 0.7021], ["O", "4e", 0.013, 0.2499, 0.2765], ["O", "4e", 0.0353, 0.042, 0.2479], ["O", "4e", 0.0424, 0.6544, 0.4054], ["O", "4e", 0.1362, 0.0091, 0.6192], ["O", "4e", 0.1375, 0.1331, 0.4146], ["O", "4e", 0.1645, 0.616, 0.7512], ["O", "4e", 0.1691, 0.75, 0.2653], ["O", "4e", 0.1729, 0.6166, 0.2516], ["O", "4e", 0.1797, 0.2481, 0.7516], ["O", "4e", 0.2058, 0.0066, 0.1183], ["O", "4e", 0.2077, 0.1146, 0.8805], ["O", "4e", 0.301, 0.6497, 0.9015], ["O", "4e", 0.3118, 0.0985, 0.2576], ["O", "4e", 0.3186, 0.0282, 0.7592], ["O", "4e", 0.3395, 0.228, 0.1177], ["O", "4e", 0.3485, 0.7461, 0.2436], ["O", "4e", 0.3496, 0.6034, 0.3752], ["O", "4e", 0.3683, 0.5081, 0.7108], ["O", "4e", 0.3738, 0.1403, 0.775], ["O", "4e", 0.4566, 0.1435, 0.2522], ["O", "4e", 0.4708, 0.5232, 0.2722], ["O", "4e", 0.4757, 0.6004, 0.6927], ["O", "4e", 0.4882, 0.2271, 0.8901]], "relaxed_in": "PBE", "starting_structure": "a measured one from the Crystallography Open Database"}, "notes_on_the_results": {"notes": ["Electronic permittivity ε∞, with the ions held: 5.33 along b, and from 5.33 to 5.47 in the plane of a and c, with a mean of 5.38. Well below the gap and above the vibrations, the mean gives a refractive index of 2.319, and the birefringence is 0.030.", "Born charges in e, as means over directions, with their range over an element's sites: Bi +4.06 to +5.65, Mo +4.65 to +5.10, O −2.70 to −1.83.", "Static permittivity, with the ions free and the cell held: 30.7 along b, and from 34.4 to 43.4 in the plane of a and c, with a mean of 36.2. Of the 30.8 that the ions add to the mean, 2.44 comes from the vibration at 26 cm⁻¹ (kinetic energy 63% Bi, 19% Mo and 18% O). The lowest vibration that adds 0.1 or more is at 24 cm⁻¹ (56% Bi, 24% Mo and 20% O), and adds 0.14. The polar vibrations' mean frequency, weighted by what each adds and taken over inverse squares, is 51 cm⁻¹.", "Optical vibrations at Γ, without the longitudinal shift, run from 17 to 894 cm⁻¹, and number 429. The lowest one's kinetic energy is 66% Bi, 17% Mo and 17% O, and the highest one's 91% O. With the field that a long polar wave brings, the highest frequency in any direction is 897 cm⁻¹.", "The lowest frequency is too near zero to tell whether the crystal would distort, since for such a vibration a real one under 20 cm⁻¹ can't be told from an imaginary one."], "on_the_method": {"caveats": ["The lowest frequency is too near zero to tell whether the crystal would distort, since for such a vibration a real one under 20 cm⁻¹ can't be told from an imaginary one."]}}, "run_times": {"this_calculation": ["Our DFT code, PBE DFPT Γ-point phonons, permittivity and Born charges with their ground state (144 atoms, 8 k-points, 32-point k-mesh for the field's response in a reduced basis): 11 h on 32 vCPUs (AMD EPYC)."]}}